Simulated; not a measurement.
{"material": "I4₁/amd Sn(110) on P2₁/m TaSe₃(10-1)", "family": "joints between two conductors", "design": {"substrate": "TaSe3", "film": "Sn", "fit": 1}, "method": "One abrupt interface between two stoichiometric slabs in vacuum, at 0 K, with the film strained to the substrate. Indices are on the axes of each space group's standard setting. Each crystal was relaxed beforehand in r²SCAN+rVV10 in VASP. The learned potential PET-MAD ranked its faces and endings, and with D3 chose the arrangement, and but for magnetic metals and some other magnets set the film's thinning and inner displacements and each slab's far face, which DFT holds as they are. r²SCAN+rVV10 in our DFT code (PAW, 480 eV, dipole correction) relaxed up to 6 Å on each side of the interface, and the same atoms of each slab alone, for up to three pairs of endings. The values are those of the pair with the highest work of separation less the cost of its two cuts, which is the potential's less what the bare slabs gain in DFT.", "check_against_measurements": {"summary": "The works were compared with published values for 30 pairs. The 6 pairs of solid elements, whose values rest on estimated surface energies, were 0.27 J/m² off (root mean square), but the 24 of a metal on a carbide, nitride or boride, mostly measured as liquid drops and then raised by 28% (the median by which the solid metals' calculated surface energies exceed their liquids' measured surface tensions), were 1.3 J/m² too high on average, and their differences hardly beat predicting none (1.15 against 1.26 J/m²). The work functions of 41 faces, nearly all of elements, were 0.31 eV off, and 0.11 eV too low on average. Works between other compounds, and the distance, are unchecked. About a fifth of the library was added after this comparison: most of its magnets, ordered alloys and semimetals, every crystal of over 24 atoms, and those with Pr, Nd or a noble gas.", "properties": {"work of separation": {"bar": "missed, with an error in a change of 1.18 J/m², against a bar of 0.45 and 1.44 for predicting no change", "least_change_taken_as_resolved": "1.45 J/m²"}, "contact potential": {"bar": "missed, with an error in a change of 0.41 eV, against a bar of 0.30 and 0.82 for predicting no change", "least_change_taken_as_resolved": "0.45 eV"}}}, "warnings": ["Nothing tests how far the two crystals would react in time, or whether this interface could be grown. Other faces, endings or oxygen contents can give very different values."], "caution": "Some of these results are doubtful; see the notes after them.", "substrate": {"formula": "TaSe3", "space_group": "P2_1/m", "lattice_lengths_A": [9.876, 3.516, 10.539], "face": "(10-1)", "cells_in_the_ending": 1, "outer_planes_before_relaxing": "Se, Se at 0.4 Å, Se at 1.1 Å, Ta at 1.7 Å", "on_the_relaxed_bare_face": "each element's outermost atom lies at a depth of 0.0 Å for Se and 1.6 Å for Ta", "bare_work_function_eV": 5.24}, "film": {"formula": "Sn", "space_group": "I4_1/amd", "lattice_lengths_A": [5.836, 5.836, 3.185], "face": "(110)", "cells_in_the_ending": 1, "outer_planes_before_relaxing": "Sn, Sn at 2.1 Å", "note": "The lattice lengths are the unstrained crystal's, and the bare levels the strained film's.", "bare_work_function_eV": 4.55}, "fit": "10 cells of Sn(110) on 3 of TaSe₃(10-1), with [1-12] along [010], in 128.8 Å² and 156 atoms; the film is strained by +2.6% and −4.5% in the plane and +1.2% along its normal", "values": {"work_of_separation_J_per_m2": 0.53, "shortest_distance_across_A": 2.89, "contact_potential_eV": -0.69}, "standard_errors": {}, "definitions": {"work_of_separation_J_per_m2": "The energy to part the interface into two relaxed slabs, with the film still strained.", "shortest_distance_across_A": "The shortest distance between an atom of the substrate and one of the film.", "contact_potential_eV": "The film's work function less the substrate's, on the bare faces that join."}, "search": ["the learned potential PET-MAD, with D3's dispersion, relaxed 32 placings, and has a work of separation of 0.46 J/m² for this one", "TaSe₃ ends, before relaxing and in one cell of its face, in Se, Se at 0.4 Å, Se at 1.1 Å, Ta at 1.7 Å", "Sn ends, before relaxing and in one cell of its face, in Sn, Sn at 2.1 Å"], "other_endings": [], "bonding": "shortest distance across 2.89 Å (Sn–Se, the film's atom first); contacts within 1.17 times their covalent radii and 0.7 Å of both atoms' shortest: Sn–Se 3.1 per nm² at 2.89–2.98 Å", "structure": {"cell_A": [[10.548, 0.0, 0.0], [0.0, 12.207, 0.0], [0.0, 0.0, 40.96]], "symbols": "Se Se Se Ta Se Se Ta Se Se Ta Se Se Ta Se Se Se Se Se Se Ta Se Se Ta Se Se Ta Se Se Ta Se Se Se Se Se Se Ta Se Se Ta Se Se Ta Se Se Ta Se Se Se Se Se Se Ta Se Se Ta Se Se Ta Se Se Ta Se Se Se Se Se Se Ta Se Se Ta Se Se Ta Se Se Ta Se Se Se Se Se Se Ta Se Se Ta Se Se Ta Se Se Ta Se Se Se Sn Sn Sn Sn Sn Sn Sn Sn Sn Sn Sn Sn Sn Sn Sn Sn Sn Sn Sn Sn Sn Sn Sn Sn Sn Sn Sn Sn Sn Sn Sn Sn Sn Sn Sn Sn Sn Sn Sn Sn Sn Sn Sn Sn Sn Sn Sn Sn Sn Sn Sn Sn Sn Sn Sn Sn Sn Sn Sn Sn", "substrate_atoms": 96, "positions_from_the_learned_potential_A": [[2.64, 11.78, 6.65], [2.64, 9.27, 7.09], [2.64, 6.7, 7.82], [0.88, 10.83, 8.34], [0.88, 1.33, 8.76], [2.64, 4.01, 8.83], [0.88, 5.84, 9.57], [0.88, 8.64, 9.98], [2.64, 11.32, 10.27], [2.64, 1.89, 10.67], [0.88, 3.72, 11.43], [2.63, 6.42, 11.47], [2.64, 9.12, 11.91], [0.88, 1.04, 12.43], [0.88, 10.68, 13.14], [0.88, 8.14, 13.57], [2.64, 5.17, 14.84], [2.64, 2.63, 15.27], [2.64, 0.07, 15.98], [0.88, 4.19, 16.5], [0.87, 6.89, 16.93], [2.63, 9.59, 16.96], [0.88, 11.43, 17.74], [0.87, 2.0, 18.14], [2.65, 4.67, 18.44], [2.63, 7.45, 18.81], [0.88, 9.32, 19.54], [2.63, 12.0, 19.67], [2.63, 2.47, 20.05], [0.88, 6.62, 20.6], [0.88, 4.04, 21.29], [0.87, 1.56, 21.79], [6.15, 11.78, 6.65], [6.15, 9.27, 7.09], [6.15, 6.7, 7.82], [4.39, 10.83, 8.34], [4.39, 1.33, 8.76], [6.15, 4.01, 8.83], [4.4, 5.84, 9.57], [4.39, 8.64, 9.98], [6.15, 11.32, 10.27], [6.15, 1.89, 10.67], [4.39, 3.72, 11.43], [6.15, 6.42, 11.47], [6.15, 9.12, 11.91], [4.39, 1.04, 12.43], [4.39, 10.68, 13.14], [4.39, 8.14, 13.57], [6.15, 5.17, 14.84], [6.15, 2.63, 15.27], [6.15, 0.07, 15.98], [4.39, 4.19, 16.5], [4.39, 6.89, 16.93], [6.15, 9.59, 16.96], [4.38, 11.42, 17.74], [4.4, 2.0, 18.14], [6.15, 4.67, 18.44], [6.16, 7.45, 18.8], [4.38, 9.31, 19.53], [6.15, 12.02, 19.65], [6.18, 2.49, 20.07], [4.41, 6.6, 20.6], [4.41, 3.98, 21.4], [4.38, 1.56, 21.81], [9.67, 11.78, 6.65], [9.67, 9.27, 7.09], [9.67, 6.7, 7.82], [7.91, 10.83, 8.34], [7.91, 1.33, 8.76], [9.67, 4.01, 8.83], [7.91, 5.84, 9.57], [7.91, 8.64, 9.98], [9.67, 11.32, 10.27], [9.67, 1.89, 10.67], [7.91, 3.72, 11.43], [9.67, 6.42, 11.47], [9.67, 9.12, 11.91], [7.91, 1.04, 12.43], [7.91, 10.68, 13.14], [7.91, 8.14, 13.57], [9.67, 5.17, 14.84], [9.67, 2.63, 15.27], [9.67, 0.07, 15.98], [7.91, 4.19, 16.5], [7.92, 6.89, 16.94], [9.67, 9.58, 16.98], [7.92, 11.41, 17.74], [7.91, 2.0, 18.13], [9.66, 4.67, 18.44], [9.67, 7.45, 18.83], [7.9, 9.3, 19.58], [9.66, 11.99, 19.67], [9.64, 2.48, 20.07], [7.91, 6.59, 20.62], [7.91, 4.06, 21.34], [7.9, 1.52, 21.85], [6.2, 2.63, 34.31], [7.22, 0.79, 32.23], [5.12, 1.41, 30.14], [8.25, 2.03, 28.03], [5.8, 2.02, 25.98], [7.08, 10.83, 22.19], [8.31, 5.08, 34.31], [9.33, 3.23, 32.23], [7.23, 3.85, 30.14], [10.37, 4.42, 28.07], [8.43, 4.95, 25.85], [8.77, 1.9, 25.04], [1.98, 3.85, 34.31], [3.01, 2.01, 32.23], [0.9, 2.63, 30.14], [3.89, 3.12, 27.97], [1.95, 4.27, 25.96], [2.52, 11.79, 24.06], [6.2, 8.74, 34.31], [7.22, 6.89, 32.23], [5.12, 7.52, 30.14], [8.01, 7.98, 27.98], [6.08, 8.97, 25.88], [7.11, 7.3, 23.49], [10.42, 7.52, 34.31], [0.9, 5.67, 32.23], [9.34, 6.3, 30.14], [1.9, 6.85, 28.04], [10.27, 7.69, 26.1], [0.24, 5.64, 23.97], [4.09, 6.3, 34.31], [5.12, 4.45, 32.23], [3.01, 5.08, 30.14], [6.08, 5.51, 27.93], [4.07, 6.48, 25.88], [5.83, 4.64, 24.36], [8.31, 11.18, 34.31], [9.33, 9.33, 32.23], [7.23, 9.96, 30.14], [10.37, 10.53, 28.02], [8.39, 11.29, 26.01], [9.14, 9.4, 23.87], [1.98, 9.96, 34.31], [3.01, 8.11, 32.23], [0.9, 8.74, 30.14], [4.06, 9.35, 28.02], [1.95, 9.83, 26.08], [2.35, 7.82, 23.85], [10.42, 1.41, 34.31], [0.9, 11.77, 32.23], [9.34, 0.19, 30.14], [1.81, 0.72, 28.17], [1.11, 1.57, 25.51], [1.01, 9.97, 22.34], [4.09, 0.19, 34.31], [5.12, 10.55, 32.23], [3.01, 11.18, 30.14], [6.06, 11.73, 27.96], [5.36, 11.61, 24.55], [4.78, 8.81, 22.43]], "relaxed_positions_A": [[2.64, 11.78, 6.65], [2.64, 9.27, 7.09], [2.64, 6.7, 7.82], [0.88, 10.83, 8.34], [0.88, 1.33, 8.76], [2.64, 4.01, 8.83], [0.88, 5.84, 9.57], [0.88, 8.64, 9.98], [2.64, 11.32, 10.27], [2.64, 1.89, 10.67], [0.88, 3.72, 11.43], [2.63, 6.42, 11.47], [2.64, 9.12, 11.91], [0.88, 1.04, 12.43], [0.88, 10.68, 13.14], [0.88, 8.14, 13.57], [2.64, 5.17, 14.84], [2.64, 2.63, 15.27], [2.64, 0.07, 15.98], [0.88, 4.19, 16.5], [0.87, 6.88, 16.92], [2.63, 9.58, 16.96], [0.88, 11.43, 17.75], [0.88, 2.0, 18.16], [2.64, 4.65, 18.44], [2.63, 7.42, 18.79], [0.89, 9.29, 19.52], [2.64, 11.97, 19.67], [2.63, 2.44, 20.08], [0.88, 6.6, 20.59], [0.88, 4.01, 21.29], [0.86, 1.52, 21.81], [6.15, 11.78, 6.65], [6.15, 9.27, 7.09], [6.15, 6.7, 7.82], [4.39, 10.83, 8.34], [4.39, 1.33, 8.76], [6.15, 4.01, 8.83], [4.4, 5.84, 9.57], [4.39, 8.64, 9.98], [6.15, 11.32, 10.27], [6.15, 1.89, 10.67], [4.39, 3.72, 11.43], [6.15, 6.42, 11.47], [6.15, 9.12, 11.91], [4.39, 1.04, 12.43], [4.39, 10.68, 13.14], [4.39, 8.14, 13.57], [6.15, 5.17, 14.84], [6.15, 2.63, 15.27], [6.15, 0.07, 15.98], [4.39, 4.19, 16.5], [4.39, 6.88, 16.92], [6.15, 9.59, 16.95], [4.38, 11.42, 17.73], [4.4, 2.0, 18.17], [6.16, 4.66, 18.44], [6.16, 7.43, 18.78], [4.39, 9.28, 19.52], [6.16, 12.0, 19.64], [6.18, 2.46, 20.09], [4.4, 6.58, 20.6], [4.41, 3.99, 21.39], [4.4, 1.53, 21.83], [9.67, 11.78, 6.65], [9.67, 9.27, 7.09], [9.67, 6.7, 7.82], [7.91, 10.83, 8.34], [7.91, 1.33, 8.76], [9.67, 4.01, 8.83], [7.91, 5.84, 9.57], [7.91, 8.64, 9.98], [9.67, 11.32, 10.27], [9.67, 1.89, 10.67], [7.91, 3.72, 11.43], [9.67, 6.42, 11.47], [9.67, 9.12, 11.91], [7.91, 1.04, 12.43], [7.91, 10.68, 13.14], [7.91, 8.14, 13.57], [9.67, 5.17, 14.84], [9.67, 2.63, 15.27], [9.67, 0.07, 15.98], [7.91, 4.19, 16.5], [7.92, 6.89, 16.92], [9.68, 9.58, 16.97], [7.92, 11.42, 17.73], [7.91, 2.0, 18.15], [9.66, 4.65, 18.44], [9.67, 7.43, 18.8], [7.9, 9.28, 19.55], [9.67, 11.97, 19.66], [9.65, 2.45, 20.08], [7.91, 6.59, 20.6], [7.91, 4.04, 21.34], [7.91, 1.49, 21.86], [6.12, 2.65, 34.35], [7.15, 0.81, 32.27], [5.05, 1.43, 30.19], [8.22, 2.07, 28.07], [5.76, 1.98, 26.02], [7.12, 10.72, 22.14], [8.23, 5.1, 34.35], [9.26, 3.25, 32.27], [7.16, 3.87, 30.19], [10.43, 4.5, 28.07], [8.42, 4.85, 25.9], [8.75, 1.84, 25.09], [1.91, 3.87, 34.35], [2.93, 2.03, 32.27], [0.83, 2.65, 30.19], [3.89, 3.2, 28.0], [1.92, 4.22, 25.9], [2.55, 11.73, 24.06], [6.12, 8.76, 34.35], [7.15, 6.91, 32.27], [5.05, 7.54, 30.19], [8.08, 8.1, 28.0], [6.03, 8.91, 25.87], [7.04, 7.32, 23.46], [10.34, 7.54, 34.35], [0.82, 5.69, 32.27], [9.27, 6.32, 30.19], [1.95, 6.93, 28.09], [10.32, 7.62, 26.13], [0.17, 5.63, 23.97], [4.02, 6.32, 34.35], [5.04, 4.47, 32.27], [2.94, 5.1, 30.19], [6.1, 5.61, 27.99], [4.05, 6.39, 25.85], [5.9, 4.62, 24.31], [8.23, 11.2, 34.35], [9.26, 9.35, 32.27], [7.16, 9.98, 30.19], [10.41, 10.63, 28.08], [8.35, 11.23, 26.07], [9.15, 9.32, 23.91], [1.91, 9.98, 34.35], [2.93, 8.13, 32.27], [0.83, 8.76, 30.19], [4.08, 9.46, 28.05], [1.93, 9.78, 26.08], [2.29, 7.78, 23.78], [10.34, 1.43, 34.35], [0.82, 11.79, 32.27], [9.27, 0.21, 30.19], [1.81, 0.8, 28.16], [1.12, 1.54, 25.45], [0.96, 9.97, 22.33], [4.02, 0.21, 34.35], [5.04, 10.57, 32.27], [2.94, 11.2, 30.19], [6.07, 11.82, 28.04], [5.41, 11.57, 24.51], [4.74, 8.88, 22.46]], "largest_force_eV_per_A": 0.023}, "notes_on_the_results": {"warnings": ["The joined cell has rearranged, moving an atom of Sn in Sn by 2.9 Å, and another search could end elsewhere."]}, "run_times": ["structure search with the learned potential PET-MAD and D3 (156 atoms): 369 s on 16 vCPUs (AMD EPYC).", "r²SCAN+rVV10 relaxation of a slab in our DFT code, 3 runs (60 to 156 atoms): 122 to 701 s each on 16 vCPUs (AMD EPYC, Intel Xeon).", "r²SCAN+rVV10 single point of a slab in our DFT code (156 atoms): 549 s on 60 vCPUs (AMD EPYC).", "r²SCAN+rVV10 single point of a slab in our DFT code, 2 runs (60 to 96 atoms): 105 to 555 s each on 16 vCPUs (Intel Xeon)."]}